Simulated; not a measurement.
{"formula": "BaLaIr4Ge4", "space_group": "P4/mmm", "property": "optical response and colour of a metal", "method": {"name": "r²SCAN", "program": "dft", "known_error": "In our tests on 21 metals, its reflectance near 633 nm missed the measured one by 4 percentage points in the median, but by 19 to 28 in copper, TiN and AuAl₂, and in an earlier test by 38 in VN."}, "notes": ["The spectrum is that of independent particles, without local fields or spin–orbit coupling. The free electrons' damping isn't calculated, but taken as 0.1 eV. The transitions between bands are smeared by 0.1 eV, and their lifetimes, which would smooth peaks and dips, are left out.", "A reflectance is a flat surface's at normal incidence, and the colour is that of its mirror reflection in daylight. They and ε are means over polarisations. The film is free-standing and has that mean ε, and the sunlight is AM1.5G. The sphere is far smaller than the wavelength, and a value for a range is a mean over photon energy. The dip is the lowest clear local minimum from 390 to 750 nm, and its place is only rough.", "r²SCAN misplaces the f levels of La, so the transitions from or to them are unreliable.", "The lowest plasmon is taken as the first energy at which ε₁ rises through zero with an ε₂ under 2, or under 5 if that zero is sharp. The strongest peak of energy loss can lie far higher. Over 8 eV ε₁ often grazes zero, so the plasmon can be many eV wide, and another zero could have counted. Its energy hasn't been tested against measurement."], "structure": {"cell": {"a": 4.202, "c": 11.289}, "sites": [["Ba", "1a", 0, 0, 0], ["La", "1d", 0.5, 0.5, 0.5], ["Ir", "4i", 0, 0.5, 0.2668], ["Ge", "2g", 0, 0, 0.3784], ["Ge", "2h", 0.5, 0.5, 0.1505]], "relaxed_in": "r²SCAN", "starting_structure": "a calculated one, made by putting other elements into a structure from the Materials Project or the Crystallography Open Database and relaxing it with the learned potential PET-OMat"}, "values": {"unscreened_plasma_energy_of_free_electrons_eV": 3.33, "least_unscreened_plasma_energy_over_polarisations_eV": 2.79, "polarisation_of_plasmon_and_onset": "along c", "lowest_plasmon_eV": 13.56, "interband_onset_eV": null, "reflectance_percent": {"450 nm": 44, "550 nm": 40, "633 nm": 44, "650 nm": 45}, "permittivity_at_633_nm": {"ε1": 4.2, "ε2": 15}, "dip_in_reflectance": {"wavelength_nm": 550, "reflectance_percent": 40}, "interband_ε2": {"0.5 eV": 14, "0.75 eV": 14, "1 eV": 17, "1.25 eV": 18, "1.5 eV": 20, "2 eV": 14, "3 eV": 12, "5 eV": 8.8}, "colour_CIELAB": {"L*": 70, "a*": 3, "b*": -3, "C*": 4}, "sunlight_absorbed_by_an_opaque_piece_percent": 51, "daylight_through_a_10_nm_film_percent": 32, "width_of_hyperbolic_range_eV": 0.2, "absorption_of_a_small_sphere_in_water_um2_per_um3": {"400 to 700 nm": 15, "700 to 1350 nm": 6.3}, "mean_interband_ε2_from_800_to_2500_nm": 17}, "ground_state": {"method": "r²SCAN", "program": "dft", "energy_above_hull_meV_per_atom": 28, "magnetic_order": "none"}, "notes_on_the_results": {"notes": ["The free electrons' plasma energy is 3.33 eV (2.8 across c and 4.2 along c). The plasmon is given for light polarised along c, where the crystal conducts best. That polarisation's ε₁ first rises through zero at 1.90 eV, but with an ε₂ of 7.3 that is too damped to count as a plasmon. The lowest zero that is sharp, or has little loss, is the plasmon at 13.56 eV.", "Up to 8 eV, the mean ε₂ of the transitions between bands has a local peak of 20 at 1.4 eV. For light polarised along c, the ε₂ of the transitions between bands is already over 1 at 0.3 eV, the lowest energy that is looked at, so no onset is given. A clear window, in which it stays under 1 just above the plasmon, is looked for only where the plasmon lies under 5 eV.", "At 633 nm, by axis, ε is 5.7 + 18i across c and 1.1 + 7.4i along c. Depending on the polarisation, it reflects 48% across c and 34% along c, a contrast of 14 points.", "The absorption of a small sphere of it in water has no strong, clear peak between 0.5 and 5 eV, but rises to 48 μm² per μm³ by 5 eV. The sphere's plasmon needs ε₁ near −3.5 and a small ε₂.", "From 0.69 eV to 0.89 eV the crystal is hyperbolic: ε₁ is negative for one polarisation and positive for another, and in both larger in size than ε₂. The loss matters least at 0.76 eV, where ε is 16 + 14i across c and −31 + 23i along c. Its lower end is set by the positive ε₁, and just beyond it ε is 12 + 12i across c. Its upper end is set by the positive ε₁, and just beyond it ε is 18 + 18i across c."]}, "run_times": {"this_property": ["r²SCAN single point with independent-particle optics (10 atoms, 300 k-points, 75-point k-mesh for the optics, 169 bands, k·p interpolation between the k-points): 94 s on 4 vCPUs (AMD EPYC)."]}}